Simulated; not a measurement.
{"formula": "MnSn2", "space_group": "I4/mcm", "property": "relaxed structure and ground state", "method": {"name": "PBEsol", "program": "VASP 6.6.1", "in_general": "The crystal is relaxed with density functional theory in VASP, a plane-wave PAW code, using PBEsol, a GGA functional, with spin. DFT starts from a learned potential's guess (PET-MAD or PET-OMat) where that lies near the starting structure, and from the starting structure too where the guess goes far. A few collinear magnetic orders are tried wherever a moment survives, and the relaxation keeps the starting symmetry unless such an order lowers it. All this is at 0 K, for perfectly ordered crystals, without zero-point energy, spin–orbit coupling, a Hubbard U or long-range dispersion forces. VASP gives the energies, forces and stresses, and our own optimiser moves the atoms and the cell, with the stress corrected for the finite cutoff."}, "caution": "Some of these results are doubtful; see the notes after them.", "values": {"volume_Å3_per_atom": 18.75, "density_g_per_cm3": 8.63, "formation_energy_eV_per_atom": 0.002, "band_gap_eV": 0.0, "magnetic_order": "ferromagnetic", "net_spin_moment_μB_per_formula_unit": 2.05, "largest_atomic_spin_moment_μB": 2.21}, "structure": {"cell": {"a": 6.506, "c": 5.317}, "sites": [["Mn", "4a", 0, 0, 0.25], ["Sn", "8h", 0.1643, 0.6643, 0]], "relaxed_in": "PBEsol", "starting_structure": "a measured one from the Crystallography Open Database", "before_relaxation": {"space_group": "I4/mcm", "cell": {"a": 6.644, "c": 5.421}, "sites": [["Mn", "4a", 0, 0, 0.25], ["Sn", "8h", 0.1614, 0.6614, 0]]}}, "measured": ["Measured at 157 K: a = 6.644 Å and c = 5.421 Å (Dong and DiSalvo, Acta Crystallographica E, 2005; COD 2207460). The relaxed volume is 6.0% smaller. In the measured cell, the relaxed fractional coordinates put every atom within 0.03 Å of its measured place."], "notes_on_the_results": {"notes": ["Relaxed MnSn₂: space group I4/mcm, 6 atoms in the primitive cell, 18.75 Å³ per atom, 8.63 g/cm³", "Neighbours: Mn has 2 Mn at 2.66 Å and 8 Sn at 2.77 Å. Sn has 4 Mn at 2.77 Å and 11 Sn at 3.02 to 3.44 Å.", "Formation energy: 0.002 eV per atom, from α-Mn (space group I-43m, taken as ferrimagnetic, unlike the real metal) and white Sn (space group I4_1/amd; PBEsol puts this form 30 meV per atom lower than grey Sn).", "Magnetism: undecided, since the lowest states are too close to rank with confidence. One has opposed spins and no net moment, and the results here are for another, which is ferromagnetic, with a net moment of 2.05 μB per formula unit (μ₀M = 0.426 T). The moments within atomic spheres, whose radii are about 0.4 of each atom's shortest bond and so grow with it, are Mn 2.21, Sn −0.06 μB.", "This is the lowest state found from 16 collinear starts. On the structure relaxed from parallel spins, rougher runs with fewer k-points give the states these energies in meV per Mn, by the share of Mn–Mn pairs that are opposed: none at 2.67 Å and 1/4 at 4.60 Å, −3.4; parallel, 0; none at 2.67 Å and half at 4.60 Å, +11.3; half at 2.67 Å and all at 4.60 Å, +39; all at 2.67 Å and all at 4.60 Å, +151. With each relaxed and with the full k-points, the best other state lies 3.6 meV per Mn higher. The list leaves out further states, from +82 up.", "Band gap (PBEsol): none, so it is a metal. The density of states at the Fermi level, averaged over about 0.1 eV, is 0.56 per eV per atom. Its spin polarisation is 30%, in favour of the minority spin."]}, "run_times": {"this_calculation": ["VASP, PBEsol single point, 19 runs: from 16 s (6 atoms, 6×6×6 k-mesh, light settings) to 7.1 min (12 atoms, 256 k-points, spin-polarised) on 16 vCPUs, summing to 39 min.", "VASP, PBEsol single point, 4 runs (24 atoms, spin-polarised): from 5.7 min (64 k-points, light settings) to 17 min (128 k-points) on 32 vCPUs (AMD EPYC), summing to 37 min.", "The learned potential PET-OMat, finite-difference Hessian to precondition DFT's relaxation, 6 runs: from 8 s (24 atoms) to 11 s (6 atoms) on 4 vCPUs (AMD EPYC), summing to 58 s.", "VASP, PBEsol relaxation, 5 runs (spin-polarised): from 2.0 min (6 atoms, 192 k-points, 4 steps) to 13 min (12 atoms, 108 k-points, 5 steps) on 16 vCPUs, summing to 40 min.", "VASP, PBEsol relaxation (24 atoms, 48 k-points, spin-polarised, 3 steps): 23 min on 32 vCPUs (AMD EPYC).", "VASP, PBEsol single point with band energies (6 atoms, 8×8×8 k-mesh, bands at 106 k-points, spin-polarised): 2.7 min on 16 vCPUs (Intel Xeon).", "Together these used 54 vCPU-hours."]}}